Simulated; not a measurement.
{"formula": "SrSb2", "space_group": "P2_1/m", "property": "Seebeck coefficient against doping and temperature", "of": {"carriers": "holes"}, "method": {"name": "Boltzmann equation at a constant relaxation time, on r²SCAN's bands with spin–orbit coupling and without rVV10", "program": "The DFT code and BoltzTraP2 26.3.1", "known_error": "In our tests on six undoped semimetals at 300 K, it had the wrong sign in four, and missed the measured coefficients by 9 to 177 μV/K. In later tests with the DFT code on ScAs and WSi₂, whose bands overlap by over 1 eV, it had the right signs, and missed their small coefficients by up to 7 μV/K. In our tests on 18 doped crystals with gaps under 1 eV in r²SCAN, it missed 76 measured coefficients by 24 μV/K in the median, and nine in ten by under 100. Our checks add no k-points between the lines that a note describes, so a value can occasionally be off by several times what they show, above all where many bands cross near an edge, as in a supercell."}, "notes": ["Each mass is that of one parabolic band with as many holes and the same conductivity or Seebeck coefficient. Those are of the holes alone, and count the undoped crystal's own among them.", "The values without an axis are for grains of all orientations side by side. In so low a symmetry the axes are the conductivity's principal ones, which are found anew at each doping and temperature.", "While one sign of carrier conducts, the coefficient depends on how the relaxation time changes with energy, and not on its length. The second set of values has scattering in proportion to the density of states, which in doped crystals missed measurements by more, nearly always falling short, and sometimes had the wrong sign.", "Doping only moves the Fermi level in the static crystal's bands, which is crude at 10²¹ per cm³. Phonon drag and polarons are left out, and whether the crystal can be so doped or so heated isn't calculated."], "caution": "Some of these results are doubtful; see the notes after them.", "values": {"net_doping_per_cm3": [1e+18, 1e+19, 1e+20, 1e+21], "seebeck_coefficient_microvolt_per_K": {"300 K": [16, 129, 90, 26], "600 K": [-37, -15, 105, 49], "900 K": [-53, -45, 23, 67]}, "seebeck_coefficient_with_scattering_by_density_of_states_microvolt_per_K": {"300 K": [58, 67, 21, 19], "600 K": [41, 44, 49, 30], "900 K": [32, 34, 45, 36]}, "seebeck_coefficient_by_axis_microvolt_per_K": {"best conducting": {"300 K": [58, 137, 84, 30], "600 K": [-19, 3, 110, 55], "900 K": [-38, -31, 38, 75]}, "second": {"300 K": [-14, 132, 94, 13], "600 K": [-58, -35, 94, 29], "900 K": [-80, -73, -6, 43]}, "third": {"300 K": [-85, 70, 112, 34], "600 K": [-43, -22, 122, 62], "900 K": [-25, -18, 51, 80]}}, "conductivity_over_relaxation_time_1e18_per_ohm_m_s": {"300 K": [1.4, 2.0, 9.7, 49], "600 K": [6.7, 6.8, 9.6, 47], "900 K": [14, 14, 15, 45]}, "conductivity_over_relaxation_time_by_axis_1e18_per_ohm_m_s": {"best conducting": {"300 K": [2.3, 3.3, 15, 79], "600 K": [9.8, 9.9, 15, 77], "900 K": [21, 21, 22, 73]}, "second": {"300 K": [1.6, 2.1, 11, 43], "600 K": [8.0, 8.0, 11, 41], "900 K": [17, 17, 17, 38]}, "third": {"300 K": [0.48, 0.51, 2.8, 25], "600 K": [2.4, 2.3, 3.2, 24], "900 K": [5.4, 5.4, 5.7, 22]}}, "undoped_seebeck_coefficient_microvolt_per_K": {"300 K": -4, "600 K": -40, "900 K": -53}, "undoped_seebeck_coefficient_with_scattering_by_density_of_states_microvolt_per_K": {"300 K": 54, "600 K": 41, "900 K": 32}, "undoped_seebeck_coefficient_by_axis_microvolt_per_K": {"best conducting": {"300 K": 41, "600 K": -21, "900 K": -39}, "second": {"300 K": -39, "600 K": -61, "900 K": -81}, "third": {"300 K": -101, "600 K": -46, "900 K": -26}}, "undoped_conductivity_over_relaxation_time_1e18_per_ohm_m_s": {"300 K": 1.4, "600 K": 6.7, "900 K": 14}, "undoped_conductivity_over_relaxation_time_by_axis_1e18_per_ohm_m_s": {"best conducting": {"300 K": 2.2, "600 K": 9.8, "900 K": 21}, "second": {"300 K": 1.6, "600 K": 8.0, "900 K": 17}, "third": {"300 K": 0.49, "600 K": 2.4, "900 K": 5.4}}, "undoped_carriers_of_each_sign_per_cm3": {"300 K": 5.4e+18, "600 K": 4e+19, "900 K": 1.1e+20}, "fermi_level_below_the_valence_band_top_eV": {"300 K": [0.0, 0.02, 0.11, 0.34], "600 K": [0.01, 0.02, 0.08, 0.33], "900 K": [0.03, 0.03, 0.07, 0.32]}, "conductivity_mass_in_electron_masses": {"300 K": [0.19, 0.2, 0.29, 0.58], "600 K": [0.31, 0.32, 0.36, 0.6], "900 K": [0.42, 0.42, 0.44, 0.64]}, "seebeck_mass_in_electron_masses": {"300 K": [0.53, 0.56, 0.69, 0.86], "600 K": [0.73, 0.74, 0.79, 0.82], "900 K": [0.82, 0.82, 0.84, 0.8]}, "highest_power_factor_over_relaxation_time_1e10_W_per_m_K2_s": {"300 K": 8.3, "600 K": 20, "900 K": 24}, "doping_at_that_power_factor_per_cm3": {"300 K": 6e+19, "600 K": 3e+20, "900 K": 6e+20}, "seebeck_coefficient_at_that_power_factor_microvolt_per_K": {"300 K": 113, "600 K": 98, "900 K": 89}, "with_a_coefficient_of_at_least_100_microvolt_per_K": {"highest_power_factor_over_relaxation_time_1e10_W_per_m_K2_s": {"600 K": 20}, "doping_at_that_power_factor_per_cm3": {"600 K": 3e+20}, "seebeck_coefficient_at_that_power_factor_microvolt_per_K": {"600 K": 100}}, "gap_of_these_bands_eV": 0.03}, "structure": {"cell": {"a": 4.908, "b": 4.296, "c": 9.224, "beta": 100.86}, "sites": [["Sr", "2e", 0.1016, 0.25, 0.2145], ["Sb", "2e", 0.4371, 0.25, 0.8909], ["Sb", "2e", 0.6883, 0.25, 0.4808]], "relaxed_in": "r²SCAN+rVV10", "starting_structure": "a calculated one from the Materials Project"}, "ground_state": {"method": "r²SCAN+rVV10", "program": "dft", "energy_above_hull_meV_per_atom": 0, "magnetic_order": "none"}, "notes_on_the_results": {"notes": ["The undoped crystal's own electrons and holes change the coefficient by 10 μV/K or more up to 10¹⁹ per cm³ at 300 K, up to 10²⁰ at 600 K and up to 10²⁰ at 900 K, and the second set's often at heavier doping and lower temperature too. Those values, of which some even have their sign reversed, hang on the gap, and on giving electrons and holes the same relaxation time. r²SCAN usually makes a gap too narrow.", "The bands have a gap of 0.03 eV, against a gap or overlap of under 0.05 eV without spin–orbit coupling. A narrow gap or an overlap can change much with the method, and these results with it.", "Within 0.3 eV of their top, the valence bands have maxima at a point near k = (0.5, 0.05, 0) (2 valleys) and at Γ (one valley, 0.02 eV lower). Here k is in the reciprocal axes of the conventional cell. Valleys with a barrier of under 15 meV between them count as one. Where two bands cross, the interpolation can make the crossing look like a valley.", "The sums count the calculated bands' states within 1.2 eV of the band edges, with BoltzTraP2's limit on the Fermi function's argument (fd._FD_XMAX) set to 60. For the second set, our script finds the mean squared velocity at each energy in bins of 0.005 meV, on up to eight randomly shifted k-meshes.", "BoltzTraP2 interpolated the bands from 1,535 k-points that symmetry leaves distinct, and misses further points near the edges by about 2 meV. The crystal's lattice planes lie up to 9.1 Å apart, so each k-point near a band edge was put on a line of 12 across the zone, at right angles to those planes. As a check, the sums were repeated with lines of half as many, and with a Fourier series that is smoother from one line to the next, and on a coarser mesh of the interpolated bands, each time with other random shifts. That changes the given tables of Seebeck coefficients and conductivities by 3% or less, with a coefficient's size taken as at least 86 μV/K and at most 500.", "If the real crystal has a gap, even HSE06 may leave it too narrow or closed, since the structure was relaxed without one, which can move the bonds that set it.", "The undoped values hang on the gap, and the coefficient above all on the assumption that electrons and holes have the same relaxation time. At 300, 600 and 900 K the two sets disagree even in its sign, so the bands alone don't settle it.", "The highest power factor is sought among the dopings of 10¹⁷ to 10²¹ per cm³ that give the coefficient the carriers' own sign, and leave the Fermi level within 0.5 eV of the gap. At 600 and 900 K its coefficient is under 100 μV/K in size, so the carriers' own conduction of heat would leave a poor thermoelectric.", "The remaining notes are on the crystal's structure and ground state.", "Learned potentials relaxed some other structures of this formula and put them higher, and DFT didn't calculate them, so one may still be lower.", "The ground state's bands, in r²SCAN+rVV10, touch or overlap only slightly, and that functional can close a real gap."]}, "run_times": {"this_property": ["r²SCAN single point, 2 runs (6 atoms): 7 s (48 k-points) and 12 s (216 k-points) on 4 vCPUs (AMD EPYC).", "r²SCAN single point with band energies, 2 runs (6 atoms, 147 k-points): 9 s (bands at 196 k-points) and 19 s (bands at 1,088 k-points) on 16 vCPUs (AMD EPYC).", "r²SCAN single point with band energies, 4 runs (6 atoms, 147 k-points): from 12 s (bands at 44 k-points) to 19 s (bands at 78 k-points) on 4 vCPUs (AMD EPYC), summing to 59 s.", "r²SCAN+SOC single point with band energies, 4 runs (6 atoms, 96 k-points): from 11 s (bands at 60 k-points) to 46 s (bands at 258 k-points) on 16 vCPUs (AMD EPYC), summing to 1.7 min.", "r²SCAN+SOC single point with band energies, 4 runs (6 atoms, 96 k-points): from 98 s to 2.1 min (both of those: bands at 237 k-points) on 4 vCPUs (Intel Xeon), summing to 7.4 min.", "BoltzTraP2, band interpolation and Boltzmann transport, 2 runs (6 atoms, 6 bands, 1,535 irreducible k-points): 90 s to 1.8 min each on 16 vCPUs (AMD EPYC).", "BoltzTraP2, band interpolation and Boltzmann transport, 2 runs (6 atoms, 6 bands): 49 s (1,535 irreducible k-points) and 85 s (1,202 irreducible k-points) on 4 vCPUs (AMD EPYC).", "BoltzTraP2, band interpolation and search for valleys (6 atoms, 6 bands, 592 irreducible k-points): 27 s on 4 vCPUs (AMD EPYC).", "Together these used 2.2 vCPU-hours."]}}